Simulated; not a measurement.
{"formula": "Ta8CN7", "space_group": "Fm-3m", "property": "plasma frequency and Fermi velocity", "method": {"name": "r²SCAN", "program": "The DFT code and BoltzTraP2 26.3.1", "known_error": "In our tests on 28 metals, its plasma frequencies missed the measured ones by 13% in the median and were mostly too high, most of all in the magnets Fe and FeSn, at 1.7 and 2.6 times the measured."}, "notes": ["BoltzTraP2 interpolated the bands from 286 irreducible k-points. The sums over the Fermi surface are at 300 K, without spin–orbit coupling. The plasma frequency is Drude's, unscreened. All electrons are taken to have one mean free path λ, which isn't calculated. Correlations that make electrons heavier are left out."], "structure": {"cell": {"a": 8.817}, "sites": [["Ta", "8c", 0.25, 0.25, 0.25], ["Ta", "24e", 0.2426, 0, 0], ["C", "4a", 0, 0, 0], ["N", "4b", 0.5, 0.5, 0.5], ["N", "24d", 0, 0.25, 0.25]], "relaxed_in": "r²SCAN", "starting_structure": "an ordered model of a disordered alloy, made by putting other elements into a structure from the Materials Project or the Crystallography Open Database and relaxing it with the learned potential PET-OMat"}, "values": {"plasma_frequency_eV": 7.64, "rms_fermi_velocity_1e5_m_per_s": 7.92, "resistivity_times_mean_free_path_1e-16_ohm_m2": 6.97}, "ground_state": {"method": "r²SCAN", "program": "dft", "energy_above_hull_meV_per_atom": 325, "magnetic_order": "none"}, "run_times": {"this_property": ["r²SCAN single point with band energies, 2 runs (16 atoms, 7×7×7 k-mesh): 12 s (bands at 22 k-points) and 13 s (bands at 56 k-points) on 4 vCPUs.", "r²SCAN single point with band energies, 5 runs (16 atoms, 7×7×7 k-mesh): from 7 s (bands at 120 k-points) to 14 s (bands at 320 k-points) on 16 vCPUs (AMD EPYC), summing to 55 s.", "BoltzTraP2, band interpolation and Boltzmann transport, 4 runs (16 atoms, 8 bands): from 15 s (22 irreducible k-points) to 26 s (120 irreducible k-points) on 4 vCPUs (AMD EPYC), summing to 82 s.", "Together these used 22 vCPU-minutes."]}}